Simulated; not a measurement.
{"formula": "Ru2GeAs", "space_group": "Pmc2_1", "property": "optical response and colour of a metal", "method": {"name": "r²SCAN", "program": "dft", "known_error": "In our tests on 21 metals, its reflectance near 633 nm missed the measured one by 4 percentage points in the median, but by 19 to 28 in copper, TiN and AuAl₂, and in an earlier test by 38 in VN."}, "notes": ["The spectrum is that of independent particles, without local fields or spin–orbit coupling. The free electrons' damping isn't calculated, but taken as 0.1 eV. The transitions between bands are smeared by 0.1 eV, and their lifetimes, which would smooth peaks and dips, are left out.", "A reflectance is a flat surface's at normal incidence, and the colour is that of its mirror reflection in daylight. They and ε are means over polarisations. The film is free-standing and has that mean ε, and the sunlight is AM1.5G. The sphere is far smaller than the wavelength, and a value for a range is a mean over photon energy.", "The lowest plasmon is taken as the first energy at which ε₁ rises through zero with an ε₂ under 2, or under 5 if that zero is sharp. The strongest peak of energy loss can lie far higher. Over 8 eV ε₁ often grazes zero, so the plasmon can be many eV wide, and another zero could have counted. Its energy hasn't been tested against measurement."], "values": {"unscreened_plasma_energy_of_free_electrons_eV": 2.61, "least_unscreened_plasma_energy_over_polarisations_eV": 1.9, "polarisation_of_plasmon_and_onset": "along a", "lowest_plasmon_eV": 21.71, "interband_onset_eV": null, "reflectance_percent": {"450 nm": 46, "550 nm": 48, "633 nm": 49, "650 nm": 49}, "permittivity_at_633_nm": {"ε1": 14, "ε2": 21}, "interband_ε2": {"0.5 eV": 10, "0.75 eV": 17, "1 eV": 18, "1.25 eV": 17, "1.5 eV": 16, "2 eV": 20, "3 eV": 17, "5 eV": 14}, "colour_CIELAB": {"L*": 75, "a*": 1, "b*": 2, "C*": 2}, "sunlight_absorbed_by_an_opaque_piece_percent": 52, "daylight_through_a_10_nm_film_percent": 23, "width_of_hyperbolic_range_eV": 0.05, "absorption_of_a_small_sphere_in_water_um2_per_um3": {"400 to 700 nm": 9.8, "700 to 1350 nm": 3.5}, "mean_interband_ε2_from_800_to_2500_nm": 16}, "structure": {"cell": {"a": 3.116, "b": 6.486, "c": 5.867}, "sites": [["Ru", "2a", 0, 0.0459, 0], ["Ru", "2b", 0.5, 0.4544, 0.0062], ["Ge", "2a", 0, 0.3099, 0.3036], ["As", "2b", 0.5, 0.1938, 0.6954]], "relaxed_in": "r²SCAN", "starting_structure": "a calculated one from the Open Quantum Materials Database"}, "ground_state": {"method": "r²SCAN", "program": "dft", "energy_above_hull_meV_per_atom": 18, "magnetic_order": "none"}, "notes_on_the_results": {"notes": ["The free electrons' plasma energy is 2.61 eV (3.5 along a, 2.1 along b and 1.9 along c). The plasmon is given for light polarised along a, where the crystal conducts best. That polarisation's ε₁ first rises through zero at 0.61 eV, but with an ε₂ of 14 that is too damped to count as a plasmon. The lowest zero that is sharp, or has little loss, is the plasmon at 21.71 eV.", "Up to 8 eV, the mean ε₂ of the transitions between bands has local peaks of 20 at 0.9 eV, 20 at 2.0 eV and 15 at 4.7 eV. For light polarised along a, the ε₂ of the transitions between bands is already over 1 at 0.3 eV, the lowest energy that is looked at, so no onset is given. A clear window, in which it stays under 1 just above the plasmon, is looked for only where the plasmon lies under 5 eV.", "At 633 nm, by axis, ε is 6.0 + 18i along a, 18 + 29i along b and 18 + 14i along c. Depending on the polarisation, it reflects 48% along a, 55% along b and 45% along c, a contrast of 10 points.", "The absorption of a small sphere of it in water has no strong, clear peak between 0.5 and 5 eV, but rises to 31 μm² per μm³ by 5 eV. The sphere's plasmon needs ε₁ near −3.5 and a small ε₂.", "From 0.43 eV to 0.48 eV the crystal is hyperbolic: ε₁ is negative for one polarisation and positive for another, and in both larger in size than ε₂. The loss matters least at 0.45 eV, where ε is −26 + 22i along a, 16 + 19i along b and 12 + 9.3i along c. Its lower end is set by the positive ε₁, and just beyond it ε is 9.3 + 9.7i along c. Its upper end is set by the negative ε₁, and just beyond it ε is −18 + 19i along a."]}, "run_times": {"this_property": ["r²SCAN single point with independent-particle optics (8 atoms, 500 k-points, 119 bands, k·p interpolation between the k-points): 2.8 min on 4 vCPUs (AMD EPYC)."]}}